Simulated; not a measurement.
{"formula": "SrMgGa3", "space_group": "I-4m2", "property": "surface energy and work function", "of": {"face": "(1 1 2)", "termination": "Ga, with SrMgGa at 0.60 Å beneath it as cut"}, "method": {"name": "r²SCAN on a slab", "program": "dft", "known_error": "In our r²SCAN tests, work functions were 0.2 eV too low on average and up to 0.7 (37 faces of 16 crystals), and five elements' mean surface energies within 21% of measurement; compounds' are untested."}, "notes": ["The surface stress is rough: in our test on one face of a metal, it went from 0.8 to 1.9 N/m with the mesh and the thickness.", "The cut breaks 14.9 Sr–Ga (3.35 to 3.60 Å), 9.9 Mg–Ga (2.71 to 3.10 Å), 5.0 Ga–Ga (2.71 Å) and 5.0 Sr–Mg (3.60 Å) bonds per nm², for the two new faces together.", "The slab is bare and stoichiometric. A learned potential (PET-OMat) chose its cut and starting positions, from which r²SCAN relaxed it. A reconstruction may have been missed, and no other thickness was tried."], "structure": {"cell": {"a": 4.38, "c": 11.451}, "sites": [["Sr", "2a", 0, 0, 0], ["Mg", "2c", 0, 0.5, 0.25], ["Ga", "2d", 0, 0.5, 0.75], ["Ga", "4e", 0, 0, 0.3892]], "relaxed_in": "r²SCAN", "starting_structure": "a calculated one from the Open Quantum Materials Database", "slab": {"atoms": 30, "thickness_A": 16.3, "surface_cell": {"a": 6.19, "b": 6.51, "gamma": 90.0}}}, "values": {"surface_energy_J_per_m2": 0.83, "work_function_eV": 3.77, "tensile_surface_stress_averaged_over_directions_N_per_m": 1.0, "outer_atoms_move_out_from_slab_middle_A": {"Ga": -0.14}}, "ground_state": {"method": "r²SCAN", "program": "dft", "energy_above_hull_meV_per_atom": 0, "magnetic_order": "none"}, "run_times": {"this_property": ["The learned potential PET-OMat, first guess at the structure, which DFT may not use (5 atoms): 13 s on 4 vCPUs (AMD EPYC).", "The learned potential PET-OMat, screening and relaxations of candidate slabs, 3 runs (at most 112 atoms): from 24 s (1 face) to 2.8 min (12 faces) on 16 vCPUs (AMD EPYC), summing to 3.7 min.", "r²SCAN relaxation in a fixed cell, 5 runs (cell with vacuum): from 20 s (20 atoms, 81 k-points, 4 steps) to 2.1 min (40 atoms, 27 k-points, 6 steps) on 16 vCPUs, summing to 5.8 min.", "r²SCAN single point, 7 runs: from 37 s (10 atoms, 972 k-points) to 2.4 min (40 atoms, 65 k-points, cell with vacuum) on 16 vCPUs (Intel Xeon), summing to 9.2 min.", "r²SCAN single point, 3 runs (5 atoms): from 58 s (2,028 k-points) to 3.2 min (1,944 k-points) on 4 vCPUs (Intel Xeon), summing to 6.7 min.", "Together these used 5.5 vCPU-hours.", "These runs were for 5 cuts of its faces together."]}}